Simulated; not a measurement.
{"formula": "Gd2CuO4", "space_group": "I4/mmm", "property": "relaxed structure and ground state", "method": {"name": "PBE+D3", "program": "dft", "in_general": "The crystal is relaxed with density functional theory in a plane-wave PAW code, using PBE+D3, with spin. That is PBE, a GGA functional, with the D3(BJ) correction for dispersion forces. DFT starts from a learned potential's guess (PET-MAD or PET-OMat) where that lies near the starting structure, and from the starting structure too where the guess goes far. A few collinear magnetic orders are tried wherever a moment survives, and the relaxation keeps the starting symmetry unless such an order lowers it. All this is at 0 K, for perfectly ordered crystals, without zero-point energy, spin–orbit coupling or a Hubbard U.", "caveats": ["The ground state's runs didn't search the filling of the open d or f shell, so a state of lower energy, perhaps with a gap, may have been missed."]}, "values": {"volume_Å3_per_atom": 12.73, "density_g_per_cm3": 8.24, "formation_energy_eV_per_atom": -2.683, "band_gap_eV": 0.0, "magnetic_order": "antiferromagnetic", "net_spin_moment_μB_per_formula_unit": 0.0, "largest_atomic_spin_moment_μB": 6.77}, "structure": {"cell": {"a": 3.882, "c": 11.831}, "sites": [["Gd", "4e", 0, 0, 0.3497], ["Cu", "2a", 0, 0, 0], ["O", "4c", 0, 0.5, 0], ["O", "4d", 0, 0.5, 0.25]], "relaxed_in": "PBE+D3", "starting_structure": "a calculated one from the Materials Project", "before_relaxation": {"space_group": "I4/mmm", "cell": {"a": 3.881, "c": 11.863}, "sites": [["Gd", "4e", 0, 0, 0.3501], ["Cu", "2a", 0, 0, 0], ["O", "4c", 0, 0.5, 0], ["O", "4d", 0, 0.5, 0.25]]}}, "notes_on_the_results": {"notes": ["Relaxed Gd₂CuO₄: space group I4/mmm, 7 atoms in the primitive cell, 12.73 Å³ per atom, 8.24 g/cm³", "Neighbours: Gd has 8 O (4 at 2.27 and 4 at 2.63 Å) [GdO₈ cube]. Cu has 4 O at 1.94 Å [CuO₄ square]. O1 has 2 Cu at 1.94 Å (180° apart) and 4 Gd at 2.63 Å. O2 has 4 Gd at 2.27 Å. The shortest Gd–Cu distance is 3.27 Å, Gd–Gd 3.56 Å and Cu–Cu 3.88 Å.", "Formation energy: −2.683 eV per atom, from hcp Gd (space group P6_3/mmc, antiferromagnetic in PBE+D3, unlike the real metal), fcc Cu (space group Fm-3m) and O₂ molecules.", "Magnetism: antiferromagnetic, with no net moment. Spins are opposed in all of the Gd–Gd pairs at 3.56 Å and in all at 3.62 Å. The spins form alternating (001) layers, 2.4 to 3.6 Å apart. The pairs that O bridges at over 140° are Gd–O–Gd at 5.26 Å (180°), all opposed. The moments within atomic spheres, whose radii are about 0.4 of each atom's shortest bond and so grow with it, are Gd ±6.77 μB.", "This is the lowest state found from nine collinear starts. On the structure relaxed from parallel spins, rougher runs with fewer k-points give the states these energies in meV per Gd, by the share of Gd–Gd pairs that are opposed: this order (all at 3.56 Å, all at 3.62 Å and all at 5.26 Å), −7.7; none at 3.56 Å, half at 3.62 Å and all at 5.26 Å, −7.6; none at 3.56 Å, all at 3.62 Å and none at 5.26 Å, −6.6; all at 3.56 Å, half at 3.62 Å and half at 5.26 Å, −5.6; parallel, 0. With the full k-points, and relaxed only where that promised a gain, this state lies 8.0 meV per Gd below parallel spins. This order promised next to none, so its structure is the one to which the parallel start relaxed.", "Band gap (PBE+D3): none, so it is a metal. The density of states at the Fermi level, averaged over about 0.1 eV, is 0.10 per eV per atom."]}, "run_times": {"this_calculation": ["PBE+D3 single point, 14 runs (spin-polarised): from 7 s (7 atoms, 243 k-points, light settings) to 37 s (7 atoms, 972 k-points) on 4 vCPUs, summing to 4.9 min.", "PBE+D3 relaxation (7 atoms, 400 k-points, spin-polarised, 7 steps): 79 s on 4 vCPUs (Intel Xeon).", "PBE+D3 single point with band energies (7 atoms, 972 k-points, bands at 210 k-points, spin-polarised): 47 s on 4 vCPUs (AMD EPYC).", "s-dftd3, D3 dispersion energies at several volumes (7 atoms): 1 s on 4 vCPUs (AMD EPYC).", "Together these used 28 vCPU-minutes."]}}